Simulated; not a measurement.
{"material": "amorphous Nb₂O₅", "defect": "Ag in place of Nb", "method": "These results are calculated by density functional theory, in the hybrid HSE06 unless a key names another functional. The film is modelled by 6 periodic cells, with no surface, which were chosen from 8 for a low energy and a wide gap. First the learned potential PET-MAD-S 1.6 quenched them from the melt at about 60 K/ps, with springs to keep hot anions from pairing. r²SCAN then aged each by keeping whichever of over 100 local disturbances lowered it, and r²SCAN+rVV10 relaxed it to zero stress. Plain r²SCAN then relaxed its atoms once more. Each site is a random Nb atom of a cell. The film only relaxes about the defect, and isn't melted or annealed with it, so an impurity that was there during growth may be bonded otherwise. Our plane-wave PAW DFT code relaxed each charge at fixed volume and spin, first in r²SCAN (500 eV) from distorted starts and from the neighbouring charges' structures, and then in HSE06 (450 eV) from the best of those, at Γ. Spin–orbit coupling and zero-point motion are left out. Charged cells have Kumagai and Oba's correction, and vertical levels that of Gake et al., both in our own code, with the film's dielectric constants from perturbation theory in r²SCAN, at Γ in one to three of its cells.", "known_error": "In our tests, mostly on vacancies, H and main-group guests in oxides and nitrides, a site's thermodynamic level in HSE06 moved by 0.05 eV in VASP at the same structures (root mean square), by 0.2 in a cell four times as large, and by 0.2 with 60% more starts, which moved a mean of six sites by 0.1. Most hardly moved, and a few by 1 eV or more. Those starts moved HSE06's vertical levels by 0.4 eV, and formation energies in both HSE06 and r²SCAN by 0.2, apart from two sites in Si₃N₄. Where we compared them, HSE06's gaps of such cells lay from about 1.5 eV under measured ones (SiO₂ and AlN) to about 1 over (Nb₂O₅), so whether a level near an edge is in a real film's gap isn't settled.", "check_against_measurements": "In HSE06, eleven vertical levels in amorphous oxides were 0.9 eV from measured absorption, photoemission and detrapping energies (root mean square), which misses our bar of 0.6, though an absorption also has the attraction that these leave out. The error in a change was 1.2 eV, against 2.1 for predicting none. HSE06's thermodynamic levels in two silicate glasses failed against redox potentials in melts: under 80% of pairs were in order, and changes were worse than predicting none. A melt compensates each charge and these cells don't, and the errors follow the defect's charge, by about 1 eV for each unit.", "warnings": ["Some of these results are doubtful; see the notes after them."], "definitions": "A level is the Fermi level at which two relaxed charges are equal in energy, whatever barrier lies between them. A vertical level keeps the atoms of its first charge, and has no attraction between electron and hole. Each method's edges are its own highest filled and lowest empty levels of the same cell with nothing added. They can be tail states, and they and the film's own traps can lie on the miscoordinated atoms that a fast quench leaves. U is the level at which a charge gains an electron less that at which it loses one. It is given only at sites where every carrier is on or beside the defect, and the spin on the Ag changes in both steps with no bond between anions made or broken, so its mean needn't be the difference of the mean levels. A carrier counts as spread if under about half of it lies in a sphere of 15 atoms' volume. So small a cell can't hold a shallow, hydrogen-like state. A state with no unpaired electron is spin-restricted. Each method has its own state of each charge, which is the lowest that it found, except that one with a spread carrier has to be 0.7 eV lower to count, and one with a carrier trapped elsewhere 0.5 eV. Charges that weren't tried can be lower, as the film itself can trap further carriers. A bond is any contact within 0.45 Å of the covalent radii's sum that no third atom bridges at over 80°. Formation energies have the Fermi level at the method's own valence edge, and exchange atoms with fcc Ag and bcc Nb. They leave out what the glass itself gained, where undoing the defect shows a gain. If the Ag held all the change, its formal valence would be the charge plus 5. An atom's spin or share is that in its Voronoi cell.", "charges_tried": ["0", "−1", "−2", "−3", "−4"], "site": "1 of 6", "place_angstrom": [9.33, 5.88, 8.01], "bonds_of_the_Nb_that_was_there_in_r2scan": "O at 1.84, O at 1.91, O at 1.94, O at 2.07, O at 2.11, O at 2.14 Å", "the_host_cells_atoms_by_number_of_bonds_in_r2scan": {"Nb": {"5": 5, "6": 20, "7": 5}, "O": {"2": 46, "3": 28, "4": 1}}, "structure_before_relaxing_made_from_the_r2scan_host": {"lattice_angstrom": [[11.512, -0.015, 0.574], [-0.01, 10.748, 0.64], [0.573, 0.649, 11.351]], "positions_angstrom": {"Nb1": [6.66, 9.51, 2.52], "Nb2": [5.42, 9.87, 7.7], "Nb3": [1.35, 2.4, 8.86], "Nb4": [9.35, 10.82, 0.12], "Nb5": [4.85, 7.41, 5.69], "Nb6": [8.28, 1.23, 5.79], "Nb7": [1.37, 9.52, 9.82], "Nb8": [2.93, 7.28, 12.13], "Nb9": [1.31, 6.14, 6.34], "Nb10": [6.07, 6.37, 10.17], "Nb11": [9.18, 4.32, 4.48], "Nb12": [0.21, 3.39, 5.44], "Nb13": [8.45, 7.42, 4.72], "Nb14": [11.64, 7.8, 3.93], "Nb15": [4.45, 2.54, 7.27], "Nb16": [4.84, 9.69, 11.32], "Nb17": [7.38, 2.85, 9.11], "Nb18": [4.88, 6.33, 2.7], "Nb19": [8.22, 8.67, 9.58], "Nb20": [0.41, 5.66, 10.1], "Nb21": [8.89, 1.68, 2.22], "Nb22": [4.58, 11.41, 5.07], "Nb23": [0.83, 11.32, 3.8], "Nb24": [3.16, 1.67, 0.41], "Nb25": [3.36, 6.82, 8.75], "Nb26": [10.09, 7.29, 0.98], "Nb27": [10.92, 9.35, 7.28], "Nb28": [5.66, 3.29, 1.01], "Nb29": [5.6, 3.68, 4.57], "O30": [0.55, 2.57, 7.08], "O31": [9.12, 7.92, 11.44], "O32": [4.17, 7.73, 4.01], "O33": [11.04, 6.0, 12.29], "O34": [8.21, 5.82, 3.73], "O35": [5.47, 10.42, 3.51], "O36": [7.19, 9.56, 8.24], "O37": [9.99, 12.15, 1.37], "O38": [10.49, 0.82, -1.7], "O39": [3.96, 7.71, 1.37], "O40": [9.75, 2.8, 5.75], "O41": [4.13, 2.53, 5.24], "O42": [11.93, 7.79, 10.79], "O43": [4.77, 5.55, 8.98], "O44": [2.79, 2.76, 10.28], "O45": [1.93, 0.61, 9.08], "O46": [2.37, 6.08, 10.71], "O47": [7.7, 6.59, 9.14], "O48": [9.35, 10.58, 6.9], "O49": [2.84, 3.19, 7.82], "O50": [5.41, 2.15, 3.33], "O51": [1.75, 4.51, 5.46], "O52": [2.94, 11.13, 4.53], "O53": [3.98, 11.17, 11.95], "O54": [4.82, 10.13, 9.47], "O55": [0.87, 9.41, 3.04], "O56": [3.27, 6.6, 6.67], "O57": [9.48, 3.37, 2.92], "O58": [10.19, 8.12, 5.31], "O59": [9.85, 7.58, 2.89], "O60": [4.17, 11.39, 7.31], "O61": [8.54, 4.27, 8.42], "O62": [0.89, 2.18, 4.26], "O63": [4.3, 7.54, 10.4], "O64": [8.35, 1.92, 10.3], "O65": [7.4, 3.32, 4.95], "O66": [10.93, 4.8, 4.67], "O67": [11.14, 9.9, 11.85], "O68": [8.16, 10.55, 1.92], "O69": [0.44, 10.28, 5.51], "O70": [10.45, 5.92, 9.6], "O71": [6.74, 7.34, 5.71], "O72": [7.89, 1.93, 7.56], "O73": [4.99, 5.6, 4.65], "O74": [9.43, 8.01, 8.16], "O75": [6.58, 8.27, 10.51], "O76": [-0.81, 0.88, 2.57], "O77": [0.7, 6.99, 1.65], "O78": [1.66, 5.92, 8.36], "O79": [6.46, 0.56, 5.78], "O80": [6.72, 4.38, 10.44], "O81": [8.93, 10.21, 10.26], "O82": [5.55, 2.26, 8.82], "O83": [5.95, 6.1, 12.02], "O84": [4.77, 9.42, 5.85], "O85": [6.32, 7.53, 2.49], "O86": [0.52, 3.81, 9.87], "O87": [3.72, 3.36, 1.14], "O88": [3.06, 5.69, 2.24], "O89": [11.55, 9.89, 8.91], "O90": [4.96, 7.95, 7.81], "O91": [5.75, 4.5, 2.75], "O92": [1.84, 1.26, 1.68], "O93": [11.93, 7.75, 7.34], "O94": [2.58, 9.11, 11.28], "O95": [8.25, 1.01, 3.88], "O96": [8.87, 5.9, 6.17], "O97": [5.19, 1.59, 0.39], "O98": [5.5, 3.93, 6.63], "O99": [2.48, 8.59, 8.67], "O100": [11.13, 5.18, 7.26], "O101": [6.44, 10.24, 12.13], "O102": [7.82, 9.0, 4.05], "O103": [1.27, 6.96, 4.52], "O104": [7.43, 2.61, 1.48], "Ag105": [9.33, 5.88, 8.01]}}, "gap_in_hse06_ev": 4.23, "gap_in_r2scan_ev": 3.12, "levels": [{"charges": "0/−1", "above_valence_edge_in_hse06_ev": 1.59, "below_conduction_edge_in_hse06_ev": 2.64, "above_valence_edge_in_r2scan_ev": 1.12}, {"charges": "−1/−2", "above_valence_edge_in_hse06_ev": 2.33, "below_conduction_edge_in_hse06_ev": 1.9, "above_valence_edge_in_r2scan_ev": 1.46}, {"charges": "−2/−3", "above_valence_edge_in_hse06_ev": 2.05, "below_conduction_edge_in_hse06_ev": 2.19, "above_valence_edge_in_r2scan_ev": 1.22}, {"charges": "−3/−4", "above_valence_edge_in_hse06_ev": 2.51, "below_conduction_edge_in_hse06_ev": 1.73, "above_valence_edge_in_r2scan_ev": 1.86}, {"charges": "−1/−3", "above_valence_edge_in_hse06_ev": 2.19, "below_conduction_edge_in_hse06_ev": 2.04, "above_valence_edge_in_r2scan_ev": 1.34}], "vertical_levels": [{"from_charge": "0", "to_charge": "−1", "above_valence_edge_in_hse06_ev": 2.75, "below_conduction_edge_in_hse06_ev": 1.48}, {"from_charge": "−1", "to_charge": "0", "above_valence_edge_in_hse06_ev": 0.61, "below_conduction_edge_in_hse06_ev": 3.63}, {"from_charge": "−1", "to_charge": "−2", "above_valence_edge_in_hse06_ev": 3.37, "below_conduction_edge_in_hse06_ev": 0.87}, {"from_charge": "−2", "to_charge": "−1", "above_valence_edge_in_hse06_ev": 1.2, "below_conduction_edge_in_hse06_ev": 3.03}, {"from_charge": "−3", "to_charge": "−2", "above_valence_edge_in_hse06_ev": 0.69, "below_conduction_edge_in_hse06_ev": 3.54}, {"from_charge": "−3", "to_charge": "−4", "above_valence_edge_in_hse06_ev": 3.47, "below_conduction_edge_in_hse06_ev": 0.76}, {"from_charge": "−4", "to_charge": "−3", "above_valence_edge_in_hse06_ev": 1.09, "below_conduction_edge_in_hse06_ev": 3.15}], "u_by_charge_in_hse06_ev": {"−1": 0.74}, "states_in_hse06": [{"charge": "0", "unpaired_electrons": 0, "carriers": "on or beside the defect", "lowest_of_the_charges_tried_at_fermi_levels": "below 1.59 eV", "formation_energy_in_r2scan_ev": 11.14, "bonds_of_the_added_Ag": "O at 1.93, O at 1.96, O at 1.96, O at 2.18 Å", "new_bonds_between_anions": ["O61–O72 at 1.42 Å"], "unpaired_electrons_tried_in_either_method": [0, 2, 4], "starts": {"HSE06": 2, "r²SCAN": 24}, "largest_force_ev_per_angstrom": 0.035, "relaxed_positions_of_atoms_that_moved_over_0.15_angstrom": {"Nb15": [4.37, 2.42, 7.17], "Nb16": [4.91, 9.55, 11.29], "Nb17": [6.99, 2.66, 9.55], "Nb24": [3.19, 1.53, 0.35], "O45": [1.87, 0.64, 9.24], "O48": [9.38, 10.8, 7.03], "O50": [5.53, 2.06, 3.47], "O57": [9.32, 3.38, 2.95], "O60": [4.08, 11.28, 7.21], "O61": [7.93, 3.65, 8.15], "O70": [10.33, 5.78, 9.63], "O72": [7.95, 2.28, 7.74], "O74": [9.5, 8.36, 8.21], "O79": [6.47, 0.72, 5.99], "O80": [6.87, 4.47, 10.43], "O82": [5.47, 1.93, 8.63], "O84": [4.95, 9.42, 5.81], "O87": [3.86, 3.06, 1.37], "O89": [11.72, 10.03, 8.88], "O96": [8.79, 5.75, 6.08], "O97": [5.23, 1.79, -0.15], "Ag105": [9.45, 5.8, 7.92]}}, {"charge": "−1", "unpaired_electrons": 1, "carriers": "on or beside the defect", "lowest_of_the_charges_tried_at_fermi_levels": "above 1.59 eV and below 2.19 eV", "formation_energy_in_r2scan_ev": 12.26, "correction_included_in_hse06_ev": 0.09, "bonds_of_the_added_Ag": "O at 2.02, O at 2.05, O at 2.13, O at 2.29, O at 2.56 Å", "new_bonds_between_anions": ["O61–O72 at 1.42 Å"], "atoms_with_most_spin": [{"atom": "Ag105", "spin": 0.56}, {"atom": "O100", "spin": 0.11, "from_the_added_atom_angstrom": 2.1, "bonds": "Nb at 1.87, Ag at 2.13, Nb at 2.16 Å"}], "other_minima": [{"uncorrected_energy_over_this_in_hse06_ev": 1.32, "unpaired_electrons": 1}, {"uncorrected_energy_over_this_in_hse06_ev": 1.97, "unpaired_electrons": 1}], "unpaired_electrons_tried_in_either_method": [1, 3], "starts": {"HSE06": 4, "r²SCAN": 21}, "largest_force_ev_per_angstrom": 0.029, "relaxed_positions_of_atoms_that_moved_over_0.15_angstrom": {"Nb15": [4.4, 2.42, 7.18], "Nb16": [4.91, 9.55, 11.3], "Nb17": [6.99, 2.67, 9.57], "Nb20": [0.32, 5.69, 9.98], "Nb24": [3.18, 1.53, 0.35], "O34": [8.33, 5.8, 3.55], "O48": [9.36, 10.79, 7.04], "O50": [5.5, 2.07, 3.45], "O60": [4.08, 11.27, 7.22], "O61": [7.91, 3.68, 8.17], "O66": [10.99, 4.66, 4.56], "O70": [10.32, 5.75, 9.67], "O72": [7.95, 2.31, 7.76], "O74": [9.5, 8.34, 8.24], "O79": [6.46, 0.75, 6.01], "O80": [6.83, 4.48, 10.46], "O82": [5.48, 1.93, 8.65], "O84": [4.97, 9.42, 5.82], "O87": [3.85, 3.08, 1.35], "O89": [11.7, 10.0, 8.87], "O96": [8.81, 5.75, 5.92], "O97": [5.23, 1.78, -0.13], "O100": [11.27, 5.17, 7.13], "O104": [7.28, 2.53, 1.49], "Ag105": [9.37, 5.76, 7.9]}}, {"charge": "−2", "unpaired_electrons": 0, "carriers": "on or beside the defect", "formation_energy_in_r2scan_ev": 13.71, "correction_included_in_hse06_ev": 0.26, "bonds_of_the_added_Ag": "O at 2.16, O at 2.17, O at 2.31, O at 2.33, O at 2.45 Å", "new_bonds_between_anions": ["O61–O72 at 1.43 Å"], "other_minima": [{"uncorrected_energy_over_this_in_hse06_ev": 0.43, "unpaired_electrons": 0}, {"uncorrected_energy_over_this_in_hse06_ev": 0.55, "unpaired_electrons": 2}], "unpaired_electrons_tried_in_either_method": [0, 2], "starts": {"HSE06": 4, "r²SCAN": 19}, "largest_force_ev_per_angstrom": 0.029, "relaxed_positions_of_atoms_that_moved_over_0.15_angstrom": {"Nb6": [8.3, 1.38, 5.84], "Nb12": [0.4, 3.5, 5.36], "Nb13": [8.47, 7.27, 4.55], "Nb15": [4.41, 2.41, 7.18], "Nb17": [6.96, 2.65, 9.63], "Nb20": [0.32, 5.7, 9.94], "O34": [8.34, 5.78, 3.44], "O47": [7.62, 6.73, 9.24], "O48": [9.35, 10.79, 7.03], "O51": [1.93, 4.51, 5.38], "O60": [4.06, 11.27, 7.22], "O61": [7.79, 3.63, 8.16], "O66": [11.03, 4.6, 4.53], "O69": [0.31, 10.34, 5.44], "O71": [6.73, 7.15, 5.63], "O72": [7.93, 2.26, 7.8], "O74": [9.47, 8.39, 8.25], "O79": [6.43, 0.79, 6.0], "O82": [5.46, 1.92, 8.68], "O84": [5.01, 9.42, 5.82], "O87": [3.83, 3.12, 1.33], "O89": [11.69, 9.98, 8.87], "O96": [8.93, 5.79, 5.78], "O97": [5.22, 1.76, -0.08], "O100": [11.36, 5.15, 7.09], "O104": [7.28, 2.52, 1.5], "Ag105": [9.09, 5.54, 7.92]}}, {"charge": "−3", "unpaired_electrons": 1, "carriers": "on or beside the defect", "lowest_of_the_charges_tried_at_fermi_levels": "above 2.19 eV and below 2.51 eV", "formation_energy_in_r2scan_ev": 14.93, "correction_included_in_hse06_ev": 0.29, "bonds_of_the_added_Ag": "O at 2.02, O at 2.05, O at 2.15, O at 2.19, O at 2.48 Å", "atoms_with_most_spin": [{"atom": "Ag105", "spin": 0.57}, {"atom": "O96", "spin": 0.11, "from_the_added_atom_angstrom": 2.0, "bonds": "Nb at 1.95, Ag at 2.05, Nb at 2.08 Å"}, {"atom": "O70", "spin": 0.1, "from_the_added_atom_angstrom": 2.0, "bonds": "Nb at 1.75, Ag at 2.02 Å"}], "other_minima": [{"uncorrected_energy_over_this_in_hse06_ev": 1.84, "unpaired_electrons": 1, "carriers": "some trapped elsewhere in the film"}], "unpaired_electrons_tried_in_either_method": [1], "starts": {"HSE06": 4, "r²SCAN": 20}, "largest_force_ev_per_angstrom": 0.017, "relaxed_positions_of_atoms_that_moved_over_0.15_angstrom": {"Nb4": [9.28, 10.96, 0.12], "Nb14": [11.61, 8.17, 4.09], "Nb20": [0.34, 5.76, 9.98], "Nb26": [10.2, 7.4, 1.01], "O30": [0.49, 2.71, 7.17], "O31": [9.18, 8.01, 11.57], "O33": [11.15, 6.15, 12.28], "O34": [8.44, 5.82, 3.52], "O46": [2.37, 6.23, 10.67], "O47": [7.69, 6.71, 9.35], "O48": [9.52, 10.64, 6.84], "O51": [1.87, 4.44, 5.34], "O55": [1.01, 9.54, 2.69], "O58": [10.04, 7.96, 5.43], "O59": [10.02, 7.83, 2.92], "O61": [7.89, 4.25, 8.21], "O62": [0.89, 1.84, 4.53], "O64": [8.52, 2.1, 10.27], "O66": [11.01, 4.52, 4.6], "O69": [0.28, 9.69, 4.98], "O70": [10.35, 5.79, 9.65], "O72": [7.89, 1.72, 7.62], "O74": [9.57, 8.3, 8.34], "O75": [6.55, 8.38, 10.63], "O77": [0.77, 7.12, 1.71], "O81": [8.85, 10.26, 10.4], "O89": [11.75, 10.02, 8.69], "O96": [8.8, 5.67, 5.91], "O100": [11.34, 5.16, 7.09], "Ag105": [9.42, 5.77, 7.85]}}, {"charge": "−4", "unpaired_electrons": 0, "carriers": "on or beside the defect", "lowest_of_the_charges_tried_at_fermi_levels": "above 2.51 eV", "formation_energy_in_r2scan_ev": 16.79, "correction_included_in_hse06_ev": 0.66, "bonds_of_the_added_Ag": "O at 2.16, O at 2.21, O at 2.23, O at 2.40, O at 2.47 Å", "other_minima": [{"uncorrected_energy_over_this_in_hse06_ev": 0.09, "unpaired_electrons": 0}], "unpaired_electrons_tried_in_either_method": [0, 2], "starts": {"HSE06": 2, "r²SCAN": 15}, "largest_force_ev_per_angstrom": 0.024, "relaxed_positions_of_atoms_that_moved_over_0.15_angstrom": {"Nb4": [9.08, 11.14, 0.11], "Nb6": [8.31, 1.3, 6.06], "Nb7": [1.32, 9.63, 10.0], "Nb11": [9.16, 4.32, 4.64], "Nb12": [0.36, 3.44, 5.4], "Nb13": [8.45, 7.25, 4.59], "Nb15": [4.25, 2.41, 7.1], "Nb17": [6.96, 2.94, 9.23], "Nb20": [0.32, 5.72, 9.94], "Nb21": [8.86, 1.68, 2.41], "Nb24": [3.22, 1.59, 0.29], "Nb27": [11.04, 9.43, 7.36], "O34": [8.28, 5.75, 3.52], "O41": [4.0, 2.41, 5.1], "O43": [4.81, 5.65, 9.1], "O45": [1.94, 0.66, 9.25], "O47": [7.64, 6.85, 9.23], "O48": [9.46, 10.69, 6.99], "O50": [5.6, 2.0, 3.52], "O51": [1.91, 4.48, 5.41], "O57": [9.28, 3.38, 2.92], "O60": [4.03, 11.25, 7.2], "O61": [7.1, 4.26, 8.14], "O64": [8.5, 2.32, 10.26], "O66": [11.0, 4.55, 4.55], "O67": [11.34, 9.81, 11.84], "O71": [6.75, 7.21, 5.63], "O72": [7.95, 1.85, 7.77], "O74": [9.6, 8.47, 8.41], "O75": [6.52, 8.39, 10.68], "O79": [6.43, 0.62, 5.92], "O80": [6.98, 4.66, 10.6], "O81": [8.82, 10.31, 10.53], "O82": [5.42, 2.03, 8.49], "O84": [4.94, 9.37, 5.83], "O87": [3.94, 2.97, 1.44], "O89": [11.84, 10.02, 8.87], "O96": [8.96, 5.78, 5.83], "O97": [5.17, 1.99, -0.37], "O98": [5.19, 3.89, 6.5], "O100": [11.32, 5.13, 7.11], "O104": [7.25, 2.49, 1.52], "Ag105": [9.03, 5.32, 8.01]}}], "notes_on_the_results": {"warnings": ["A later check found that this learned potential's quench tends to leave Nb₂O₅ too open. We haven't tested how that affects the defects."]}}